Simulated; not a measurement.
{"formula": "BaTi4(PO4)6", "space_group": "R-3", "property": "orbital make-up of the electronic states", "method": {"name": "r²SCAN, with Löwdin's projections of the states", "program": "our DFT code", "known_error": "In our tests on 61 crystals, our DFT code and VASP agreed within 0.05 eV on a centre and 1 point on a share nine times in ten, but another choice of orbitals often changes a share by 10 to 60% of itself, and typically moves a centre by 0.1 eV, or by 0.3 for an early metal's d and 0.7 for a metal's p."}, "notes": ["Our DFT code projects the states on free atoms' orbitals, made orthogonal by Löwdin's method, and our own script averages over energy, so counts and shares are approximate.", "A shell's centre is the mean energy of the middle 80% of its filled states, over all its element's atoms, and its marks are the means around their 10% and 90% points. Its count includes its share of the bonds, so a formally empty shell has one too.", "What a shell has below the lowest energy that is counted, as in the 2s bands of N, O and F, is left out, so its count can be short.", "Energies are from the valence-band top, and states are counted down to −12 eV, or −17 for Ba 5p. A shell may have gaps between its marks, so its centre is a mean and needn't be a level. Weight in a distant band can pull a mark far out, and the centre too.", "The shares of the highest filled and the lowest empty state are means over any states that are degenerate with them. Those within 0.3 eV can differ, since a flatter band nearby can outweigh that state.", "The rest of the states lies in shells that aren't named, such as most elements' outer s, or in no orbital, as between the atoms. Most metals' empty p shells aren't projected on, so their neighbours' counts and shares take in part of that weight.", "The empty d shell of Ba is projected on for the shares, and not for the counts.", "The d shell of Ba is wide enough to take in part of the neighbours' states, so its weight in the filled states can be too high.", "These states are calculated without spin–orbit coupling, which would split Ba 5p.", "The remaining notes are on the crystal's structure and ground state.", "In a wide-gap oxide of Ti, V, Nb, Ta, Mo or W, the gap in r²SCAN is typically 0 to 15% below the measured edge of absorption, by our tests."], "values": {"filled_shells": {"Ba 5p": {"electrons_per_atom": 5.9, "centre_eV": -10.15, "lower_mark_eV": -10.3, "upper_mark_eV": -8.4}, "Ti 3d": {"electrons_per_atom": 1.9, "centre_eV": -3.75, "lower_mark_eV": -7.0, "upper_mark_eV": -1.1}, "P 3p": {"electrons_per_atom": 1.0, "centre_eV": -5.02, "lower_mark_eV": -6.0, "upper_mark_eV": -2.2}, "O 2p": {"electrons_per_atom": 5.0, "centre_eV": -2.71, "lower_mark_eV": -6.3, "upper_mark_eV": -0.4}}, "shares_within_0.3_eV_of_the_valence_band_top_percent": {"O 2p": 97, "Ti 3d": 1, "the rest": 1}, "shares_within_0.3_eV_of_the_conduction_band_bottom_percent": {"Ti 3d": 82, "O 2p": 12, "P 3p": 3, "the rest": 4}, "shares_of_the_highest_filled_state_percent": {"O 2p": 98, "Ti 3d": 1, "the rest": 1}, "shares_of_the_lowest_empty_state_percent": {"Ti 3d": 83, "O 2p": 10, "P 3p": 4, "the rest": 4}}, "structure": {"cell": {"a": 8.296, "c": 23.272}, "sites": [["Ba", "3a", 0, 0, 0], ["Ti", "6c", 0, 0, 0.151], ["Ti", "6c", 0, 0, 0.3521], ["P", "18f", 0.0002, 0.2829, 0.7488], ["O", "18f", 0.0092, 0.1894, 0.0954], ["O", "18f", 0.0324, 0.8304, 0.1961], ["O", "18f", 0.0669, 0.2157, 0.3971], ["O", "18f", 0.0797, 0.2203, 0.6997]], "relaxed_in": "r²SCAN", "starting_structure": "a calculated one from the Materials Cloud three-dimensional crystals database, as copied in the data set Massive Atomic Diversity"}, "ground_state": {"method": "r²SCAN", "program": "our DFT code", "energy_above_hull_meV_per_atom": 0, "magnetic_order": "none"}, "notes_on_the_results": {"notes": ["The highest energy at which Ba 5p holds most of the states is −10.10 eV, and the next band begins 1.45 eV above that."]}, "run_times": {"this_property": ["Our DFT code, r²SCAN single point with density of states, 2 runs (35 atoms, 4×4×4 k-mesh, 8×8×8 k-mesh for the density of states): 32 to 39 s each on 16 vCPUs (AMD EPYC).", "Of these, the runs added for the analysis of the shells used 8.5 vCPU-minutes.", "Of these, the runs added for the analysis of the band edges used 10 vCPU-minutes."]}}